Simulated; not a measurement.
{"formula": "MgFe2O4", "space_group": "Imma", "property": "a first look at the mean thermal expansion and, from orthorhombic up, each axis's", "method": {"name": "quasi-harmonic phonons in a learned potential, starting from the crystal as relaxed in r²SCAN+U (U = 2.5 eV on Fe)", "program": "the learned potential PET-OMat", "settings": {"potential": "PET-OMat"}, "run_in": "PET-OMat", "by_quantity": ["bulk modulus: PET-OMat, Reuss's bound at 300 K, on a structure that the potential relaxed and DFT didn't", "Grüneisen parameter: PET-OMat, quasi-harmonic to first order, on a structure that the potential relaxed and DFT didn't, at 300 K", "heat capacity: PET-OMat, quasi-harmonic to first order, at constant pressure, on a structure that the potential relaxed and DFT didn't, at 300 K", "linear thermal expansion: PET-OMat, quasi-harmonic to first order, on a structure that the potential relaxed and DFT didn't, at 300 K; a mean over directions", "mean linear thermal expansion: PET-OMat, quasi-harmonic to first order, on a structure that the potential relaxed and DFT didn't; a mean over directions"], "in_general": "The potential, not DFT, relaxes the crystal, whose phonons are calculated with it pulled and pushed. Grüneisen's relation gives the expansion, at the volume of 0 K. A potential's phonons can change erratically with strain. Which axis expands most is often wrong. The potential gives the forces and stresses. Our own scripts relax the crystal and take its compliance and force constants by finite differences, phonopy interpolates those, and the scripts sum over the modes.", "caveats": ["This first-order formula was chosen here over the full quasi-harmonic one because it matched measured expansions better, and this crystal may have been among those compared.", "The real crystal is a cubic spinel that is mostly inverse, with Mg and Fe mixed on the octahedral sites. This is an ordered model of the wholly inverse one, in Imma, whose a and b axes lie at 45° to the cube's."]}, "caution": "Some of these results are doubtful; see the notes after them.", "values": {"mean_linear_thermal_expansion_at_300_K_by_a_learned_potential_in_10⁻⁶/K": 11.2, "mean_linear_thermal_expansion_from_300_to_1000_K_by_a_learned_potential_in_10⁻⁶/K": 13.2, "mean_Grüneisen_parameter_at_300_K_by_a_learned_potential": 1.74, "thermal_pressure_coefficient_at_300_K_by_a_learned_potential_in_MPa/K": 5.07, "Reuss_bulk_modulus_at_300_K_by_a_learned_potential_in_GPa": "148.4 (and 157.2 at 0 K without vibrations)", "heat_capacity_at_constant_pressure_at_300_K_by_a_learned_potential_in_J/(K·mol_of_atoms)": 19.7, "thermal_expansion_along_a_at_300_K_by_a_learned_potential_in_10⁻⁶/K": 11.4, "thermal_expansion_along_b_at_300_K_by_a_learned_potential_in_10⁻⁶/K": 11.2, "thermal_expansion_along_c_at_300_K_by_a_learned_potential_in_10⁻⁶/K": 10.9}, "structure": {"cell": {"a": 5.928, "b": 5.93, "c": 8.367}, "sites": [["Mg", "4a", 0, 0, 0], ["Fe", "4c", 0.25, 0.25, 0.25], ["Fe", "4e", 0, 0.25, 0.6194], ["O", "8h", 0, 0.0133, 0.2483], ["O", "8i", 0.2406, 0.25, 0.0117]], "relaxed_in": "r²SCAN+U (U = 2.5 eV on Fe)", "starting_structure": "a guess, made by putting its elements into the structure of NiFe2O4 from the Materials Project"}, "notes_on_the_results": {"notes": ["Thermal expansion, quasi-harmonic to first order, in the learned potential PET-OMat, which learned PBE. The potential itself relaxed the crystal, to 10.96 Å³ per atom, and every value here is for that structure, which DFT didn't relax. The phonons are on a dense mesh, with the crystal pulled and pushed a little. The axes are those of its cell in Imma, with a = 6.02, b = 6.00 and c = 8.49 Å. The values along them are very unsure: the length of our pulls alone can part two equivalent directions by 10 × 10⁻⁶/K, as it did when hcp Zr was treated as orthorhombic. It leaves out electrons, spins, defects, melting and other changes of phase, and any anharmonicity beyond the modes' shift with strain. PET-OMat learned the oxides and fluorides of Fe with a Hubbard U. PET-OMat takes no spins as input, and learned mostly from parallel ones.", "At 300 K the mean linear coefficient is 11.2 × 10⁻⁶/K: 11.4 along a, 11.2 along b and 10.9 along c. The mean coefficient is 3.9 at 100 K, 8.8 at 200 K, 12.3 at 400 K, 12.9 at 500 K, 13.5 at 700 K, 13.8 at 1000 K and 14.0 at 1300 K, and averages 13.2 from 300 to 1000 K. The modes and the stiffness are kept as at 0 K, so a real crystal's coefficient usually rises further when hot.", "At 300 K the coefficient is the mean Grüneisen parameter, 1.74, times the heat capacity, 2.91 J/(K cm³), over three times the bulk modulus, 151.4 GPa by Reuss's bound, all at the volume that zero-point motion gives at 0 K. The first two multiply to the thermal pressure coefficient, by which the pressure rises at fixed volume: 5.07 MPa/K.", "The lowest third of the modes, at 194 cm⁻¹ on average and with 63% of their kinetic energy on Fe, have a Grüneisen parameter of 1.91, and add 4.8 × 10⁻⁶/K to the mean coefficient. For the middle third (353 cm⁻¹, 66% on O) those are 1.63 and 3.5, and for the highest (516 cm⁻¹, 84% on O) 1.64 and 2.8.", "If the cell were held, the thermal pressure would grow by 5.24 along a, 4.94 along b and 5.04 along c, in MPa/K. The compliances that turn that into strain, at the volume of 0 K, are S₁₁ = 4.80, S₂₂ = 4.94, S₃₃ = 6.99, S₁₂ = −0.28, S₁₃ = −2.45 and S₂₃ = −2.33 per TPa.", "Zero-point motion changes the static crystal's volume by +1.04%, and warming to 300 K by a further +0.54%. That takes the bulk modulus from the static crystal's 157.2 GPa to 148.4. The heat capacity at 300 K is 19.4 J/(K·mol of atoms) at constant volume, and 19.7 at constant pressure."], "on_the_method": {"caveats": ["The phonons are on a dense mesh, with the crystal pulled and pushed a little. The axes are those of its cell in Imma, with a = 6.02, b = 6.00 and c = 8.49 Å. The values along them are very unsure: the length of our pulls alone can part two equivalent directions by 10 × 10⁻⁶/K, as it did when hcp Zr was treated as orthorhombic. It leaves out electrons, spins, defects, melting and other changes of phase, and any anharmonicity beyond the modes' shift with strain."]}}, "run_times": {"this_calculation": ["The learned potential PET-OMat, relaxation (14 atoms): 16 s on 4 vCPUs (AMD EPYC).", "The learned potential PET-OMat, relaxation, and quasi-harmonic phonons in supercells (14-atom unit cell): 3.4 min on 4 vCPUs (AMD EPYC).", "Together these used 15 vCPU-minutes."]}}